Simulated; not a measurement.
{"formula": "ScV2Pd9", "space_group": "P4/mmm", "property": "magnetocrystalline anisotropy and orbital moments", "method": {"name": "r²SCAN with spin–orbit coupling, in the projected form, by second variation, summed by tetrahedra", "program": "dft", "known_error": "On 20 ferromagnetic metals in our tests, given their measured structures and orders, it had the measured easy direction for 16 and the anisotropy constant within a factor of two for 10, but another order can reverse its sign. r²SCAN has no unique form for spins that can tilt. On 60 random magnets with small cells, in the DFT code but with smearing, older PAW data and coarser k-meshes, the spin–orbit part in its multicollinear form, which we trust less, differed from the projected form's by a median of 21%, and had the other sign for 6. In the projected form, second variation came within 10% of self-consistent runs for 56 of the 58 of those that had both."}, "notes": ["The anisotropy is for 0 K, and includes the dipolar energy. We haven't tested the orbital moments against measurements.", "An element's sites are numbered as they come in the structure.", "The remaining notes are on the crystal's structure and ground state.", "r²SCAN can give a metal moments that are too large, or that the real one lacks, and can choose the wrong order."], "values": {"anisotropy_constant_MJ_per_m3": -0.087, "anisotropy_energy_meV_per_magnetic_atom": -0.049, "easy_plane_at_right_angles_to": "c", "direction_is_clear_of_the_k_point_error": true, "orbital_moments_μB": {"spins along c": {"V": 0.002, "Pd2": 0.004, "Pd3": 0.003}, "spins along a": {"V": 0.004, "Pd2": 0.004, "Pd3": 0.003}}}, "structure": {"cell": {"a": 3.897, "c": 11.811}, "sites": [["Sc", "1a", 0, 0, 0], ["V", "2g", 0, 0, 0.3332], ["Pd", "1c", 0.5, 0.5, 0], ["Pd", "2e", 0, 0.5, 0.5], ["Pd", "2h", 0.5, 0.5, 0.3364], ["Pd", "4i", 0, 0.5, 0.1736]], "relaxed_in": "r²SCAN", "starting_structure": "a calculated one from the Alexandria database"}, "ground_state": {"method": "r²SCAN", "program": "dft", "energy_above_hull_meV_per_atom": 2, "magnetic_order": "antiferromagnetic"}, "notes_on_the_results": {"notes": ["In the calculated order, spins are opposed in all of the V–V pairs at 3.90 Å and in all at 3.94 Å. The real crystal's pattern can be another.", "Spin–orbit coupling is added to the collinear state by second variation. In r²SCAN the spin moments within atomic spheres are Sc ±0.04, V ±1.75 μB.", "The spins lie in the plane at right angles to c. Along c they cost 0.049 meV per magnetic atom more, so K = −0.087 MJ/m³, to within about 0.021 from the k-points and how they are summed.", "In meV per magnetic atom, the energy along a less that along c is made of −0.056 from spin–orbit coupling in second variation with smearing, +0.004 from removing the smearing and +0.003 from the dipolar fields between the atoms (without a sample's shape). Half the change in each element's spin–orbit energy is Sc +0.000, V −0.027, Pd −0.030. That splits what two elements cause together equally between them, and would add up to the first part if second order were exact.", "Orbital moments are means over a site's atoms, projected on orthogonalised (Löwdin) atomic orbitals, in second variation, and positive where parallel to the atom's spin.", "The dipolar part is summed over the spin density of the run without spin–orbit coupling. It leaves out each atom's field on itself, taking an atom to be all the points that lie nearest to it.", "In its projected form, r²SCAN sees the spin density only along the direction that is being tested, so a tilt of the spins away from that direction has no exchange field.", "The finest k-mesh has 1,176 points. The directions' energies are summed on it by tetrahedra, which have no smearing but converge more slowly with the k-mesh. The density, the spin and orbital moments and the elements' shares have a Gaussian smearing of 0.1 eV. The PAW data and the cutoff, of 429 eV, are the defaults of the DFT code."]}, "run_times": {"this_property": ["r²SCAN single point (24 atoms, 147 k-points, spin-polarised): 70 s on 8 vCPUs (Intel Xeon).", "NumPy and SciPy, dipolar sum over the spin density: 19 s on 8 vCPUs (Intel Xeon).", "r²SCAN single point with force-theorem magnetic anisotropy, continued from the converged state (24 atoms, 147 k-points, 1,176-point k-mesh for the non-self-consistent bands, spin-polarised): 11 min on 8 vCPUs (Intel Xeon).", "Together these used 96 vCPU-minutes."]}}